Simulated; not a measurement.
{"formula": "FeB2", "space_group": "Pnma", "property": "electric field gradients and quadrupole couplings", "method": {"name": "r²SCAN", "program": "dft", "known_error": "In our tests on 74 crystals, 83 quadrupole couplings of various elements lay typically 10% from the measured ones, and within 25% four times in five, though small ones can be far off."}, "notes": ["The gradients are for atoms at rest. Vzz is the tensor's principal value of largest size. A coupling is the size of eQVzz/h, for the isotope's tabulated quadrupole moment Q (Stone, IAEA, INDC(NDS)-0833, 2021).", "The remaining notes are on the crystal's structure and ground state.", "r²SCAN puts the magnetic metals Cr, Fe and Co too low in energy beside many of their compounds, so one that has been made can seem unstable, most of all where that element is among its competing phases.", "In an intermetallic compound, boride, carbide or silicide of a transition metal, the gap in r²SCAN can be too wide as well as too narrow."], "caution": "Some of these results are doubtful; see the notes after them.", "structure": {"cell": {"a": 4.788, "b": 4.775, "c": 3.714}, "sites": [["Fe", "4c", 0.0194, 0.25, 0.1248], ["B", "8d", 0.1615, 0.0687, 0.607]], "relaxed_in": "r²SCAN", "starting_structure": "a calculated one from the Materials Project"}, "values": {"sites": {"Fe": {"Vzz_1e21_V_per_m2": -1.6, "asymmetry": 0.81}, "B": {"Vzz_1e21_V_per_m2": -0.8, "asymmetry": 0.19, "Vzz_axis": "at 21° to its shortest bond (to B)", "isotope": "11B", "quadrupole_coupling_size_MHz": 0.786, "highest_NQR_line_MHz": 0.396}}}, "ground_state": {"method": "r²SCAN", "program": "dft", "energy_above_hull_meV_per_atom": 40, "magnetic_order": "none"}, "notes_on_the_results": {"notes": ["By Löwdin's projections, B's p orbital along the axis of Vzz holds 0.90 electrons, and the two across it 0.81 each on average. These counts move charge from anions to cations, so they compare only between sites with like neighbours, and to about 0.03 electron. In our tests an imbalance of under 0.2 electron followed the gradient poorly.", "Where the asymmetry is near 1, Vzz's sign and axis say little."]}, "run_times": {"this_property": ["r²SCAN single point with electric field gradients (12 atoms, 432 k-points): 12 s on 4 vCPUs (AMD EPYC).", "r²SCAN single point (12 atoms, 432 k-points): 15 s on 4 vCPUs (AMD EPYC).", "Together these used 1.8 vCPU-minutes."]}}